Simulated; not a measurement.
{"material": "amorphous SiO₂/largely crystalline HfO₂ with an oxide layer of 50% Ca and 50% Na", "family": "dipole layers between amorphous silica and largely crystalline hafnia", "design": {"dopant": "Na", "codopant": "Ca", "share": 50}, "added_cations_1e14_per_cm2": {"Ca": 3.63, "Na": 3.63}, "method": "Learned potentials made this structure. NEP89 quenched the two films, and PET-MAD relaxed them, and then, with every mass set to 25 u, melted the middle of the stack at 5000 K, held it at 3200 K for 4.5 ps, cooled it to 1400 K in 9 ps and then to 100 K, and relaxed it. r²SCAN at 500 eV (PAW, Γ point, dipole correction) then relaxed it for up to 12 steps, towards 0.12 eV/Å. Atoms tagged 0 stayed where the potentials put them, and those tagged 2 moved as one body. The undoped stacks' and crystalline oxides' values were calculated beforehand in the DFT code, with the same PAW files. A threshold shift is the vacuum step of a blank, which is the same stack with a layer of HfO₂, less this stack's.", "check_against_measurements": "This method missed its check: for six elements, differences between mean shifts were 0.32 V off, where 0.25 was allowed and predicting no change gives 0.44. That supports a large change's direction, and not its size. The other quantities are unchecked. No measured shift was compared for Ca. No measured shift was compared for Na.", "limits": "There is no silicon channel, gate metal or fixed charge, and the layer was put at the interface by hand. The potentials have no explicit long-range electrostatics. PET-MAD's energies favour large dipoles more than r²SCAN's do, so it probably exaggerates differences between layers. The slab's free faces can set its gap. The melt's height is fixed by an assumed volume for each oxide, which the added thickness mostly repeats.", "note": "This is one small glass. Its step scatters from glass to glass by 0.6 to 1.2 V, depending on the layer, so only the mean of many is a prediction. A state's shares are as the DFT code divides it among the atoms, and another division would give other shares.", "zero_of_the_shifts": "The blank only adds HfO₂ to HfO₂, which should shift nothing, yet its vacuum step lies 0.26 ± 0.05 V from that of the stack with no layer, for an unknown cause. So the zero of these shifts is unsure by about that much, and those from the blank were mostly more negative than the measured ones.", "threshold_shift_of_all_cells_V": {"mean": -1.185, "standard_error": 0.087, "cells": 128, "mean_from_the_stack_with_no_layer": -0.92}, "r2SCAN": {"vacuum_step_hafnia_less_silica_eV": -0.867, "slab_gap_eV": 3.674, "highest_filled_state_shares": {"Si": 0.03, "O": 0.95, "Hf": 0.01, "Ca": 0.01, "Na": 0.0}, "lowest_empty_state_shares": {"Si": 0.0, "O": 0.4, "Hf": 0.6, "Ca": 0.0, "Na": 0.0}, "threshold_shift_V": -0.381, "largest_force_left_eV_per_angstrom": 0.082, "dopants": {"Ca": {"effective_coordination_number": 4.66, "oxygen_bond_angstrom": 2.36, "share_of_its_oxygens_on_Si": 0.68, "share_of_its_oxygens_on_Hf": 0.37}, "Na": {"effective_coordination_number": 3.78, "oxygen_bond_angstrom": 2.386, "share_of_its_oxygens_on_Si": 0.93, "share_of_its_oxygens_on_Hf": 0.33}}, "Si_O_Si_bridges": 43, "oxygens_on_one_Si": 11, "O_O_bonds": 0}, "structure_from_the_learned_potentials": {"cell_angstrom": [10.5, 10.5, 28.0], "elements": "Si O O O O O O Si O Si O O Si O Si Si O O O O O O O Si O Si Si Si O Si O O Si O Si O O O Si Si O O O O O O Si Si O O O O O O Si Si O O O O O Si Si O O O O Si O Si O Si Hf O O Hf O O Hf Hf Hf O O Hf O O Hf O O O O O O Hf Hf O O Hf O O O O O O O O Hf O O Hf O O Hf Hf O O Hf O O O O O O Hf O Hf O O O Hf O O O Hf Hf Hf Hf O O O O O Hf Hf Ca Ca Na Na O O Na Na O O O O Ca Ca", "tags": "11101010101011101001100101010110001111101001011000011100110100110100000121111222111222112121221211121112111222122122121122212111121221212121222211111111111111", "positions_angstrom": [[7.642, 3.738, 14.403], [2.227, 0.248, 11.013], [8.326, 8.031, 11.544], [4.388, 4.452, 5.945], [5.472, 7.727, 12.574], [7.135, 4.186, 5.878], [2.77, 2.995, 11.829], [8.097, 5.47, 6.254], [8.15, 4.296, 12.884], [2.338, 1.19, 5.69], [6.43, 1.201, 9.671], [5.652, 2.505, 7.323], [5.132, 8.125, 9.446], [9.87, 6.094, 10.615], [6.888, 8.715, 12.062], [0.326, 8.301, 8.315], [6.238, 8.792, 10.397], [5.387, 7.601, 7.923], [7.51, 8.94, 6.856], [3.893, 9.223, 9.468], [10.32, 8.861, 13.873], [2.685, 3.723, 7.658], [7.8, 0.941, 7.447], [2.743, 4.336, 12.919], [9.202, 10.196, 5.301], [7.945, 3.332, 11.572], [0.176, 9.542, 5.632], [4.162, 7.107, 11.775], [9.549, 5.746, 5.553], [3.187, 1.62, 11.002], [6.548, 2.536, 11.843], [5.148, 8.707, 5.661], [6.307, 1.23, 8.094], [0.181, 9.492, 7.246], [2.599, 9.24, 10.426], [7.7, 4.049, 10.108], [9.409, 8.249, 9.11], [7.38, 6.586, 9.671], [7.348, 5.144, 8.985], [5.132, 10.328, 5.917], [6.894, 10.427, 12.029], [1.743, 5.409, 5.717], [5.978, 4.854, 8.159], [3.713, 5.696, 12.481], [0.517, 6.892, 7.524], [3.489, 1.956, 9.44], [8.871, 8.833, 14.596], [0.481, 6.482, 5.95], [0.49, 7.967, 5.165], [2.345, 2.781, 5.232], [3.814, 0.568, 5.372], [1.395, 8.683, 9.483], [4.509, 6.815, 10.228], [2.91, 8.245, 11.744], [2.765, 4.144, 6.087], [6.256, 7.944, 6.592], [1.223, 4.826, 12.87], [8.762, 7.506, 15.545], [8.501, 5.274, 7.829], [4.544, 1.032, 11.673], [6.557, 0.323, 5.255], [7.849, 10.387, 6.185], [6.11, 1.096, 11.264], [7.522, 8.794, 13.669], [1.267, 0.123, 5.06], [0.974, 2.556, 9.306], [5.297, 0.058, 7.543], [2.272, 2.344, 8.403], [1.971, 1.234, 7.273], [5.749, 4.013, 6.769], [7.004, 6.656, 5.974], [8.798, 7.206, 10.228], [10.0, 2.202, 22.505], [4.693, 0.56, 18.788], [7.181, 3.996, 19.257], [0.657, 5.533, 18.777], [6.911, 9.175, 17.264], [3.602, 3.951, 22.931], [2.159, 7.45, 21.41], [4.75, 5.699, 22.498], [3.324, 3.92, 17.543], [7.179, 0.408, 19.263], [4.231, 9.121, 17.287], [9.998, 5.702, 22.513], [6.0, 5.7, 20.913], [6.042, 0.449, 22.879], [0.823, 2.163, 18.818], [10.047, 3.679, 18.455], [8.85, 7.453, 22.94], [8.813, 4.161, 15.52], [8.853, 0.458, 22.939], [1.733, 9.387, 17.032], [8.851, 3.95, 22.935], [4.748, 9.197, 22.503], [0.679, 9.377, 18.713], [0.749, 9.195, 20.928], [4.639, 2.392, 16.996], [8.328, 4.149, 17.474], [9.446, 6.012, 17.958], [0.793, 3.953, 22.878], [7.059, 7.434, 19.279], [4.49, 7.384, 19.006], [1.793, 5.446, 17.168], [3.277, 9.198, 21.116], [1.578, 7.456, 19.023], [10.065, 0.74, 18.267], [3.089, 7.436, 17.279], [8.529, 2.203, 21.116], [0.793, 0.452, 22.878], [7.415, 7.452, 21.406], [6.981, 5.718, 17.261], [3.601, 7.45, 22.93], [10.0, 9.201, 22.515], [5.679, 5.745, 18.822], [8.528, 9.204, 21.129], [3.274, 5.7, 21.114], [8.3, 0.218, 17.405], [0.756, 2.201, 20.922], [4.65, 3.924, 19.042], [7.524, 2.182, 17.392], [0.748, 5.705, 20.926], [3.28, 2.199, 21.121], [6.042, 3.957, 22.878], [5.922, 2.194, 18.745], [3.602, 0.448, 22.934], [5.611, 9.182, 18.814], [1.944, 0.433, 19.292], [3.477, 0.482, 15.212], [2.004, 3.948, 19.28], [7.416, 0.453, 21.411], [9.362, 8.872, 18.162], [8.527, 5.703, 21.125], [6.041, 7.446, 22.874], [8.122, 7.456, 17.397], [7.413, 3.953, 21.406], [3.331, 0.49, 17.111], [4.748, 2.2, 22.51], [7.39, 2.162, 14.414], [6.002, 2.206, 20.928], [4.328, 5.672, 17.11], [0.792, 7.452, 22.888], [6.002, 9.196, 20.921], [2.164, 3.95, 21.405], [2.165, 0.449, 21.407], [4.773, 5.982, 14.712], [0.315, 4.055, 10.852], [0.559, 4.875, 15.123], [8.706, 0.836, 13.293], [9.234, 2.408, 11.391], [6.227, 4.406, 14.766], [9.706, 1.161, 9.47], [10.267, 6.847, 12.699], [8.808, 10.196, 15.557], [3.38, 3.947, 14.342], [3.045, 7.424, 15.34], [2.045, 2.247, 17.25], [5.082, 2.285, 14.64], [2.01, 9.241, 14.54]]}, "structure_after_r2SCAN": {"cell_angstrom": [10.5, 10.5, 28.0], "elements": "Si O O O O O O Si O Si O O Si O Si Si O O O O O O O Si O Si Si Si O Si O O Si O Si O O O Si Si O O O O O O Si Si O O O O O O Si Si O O O O O Si Si O O O O Si O Si O Si Hf O O Hf O O Hf Hf Hf O O Hf O O Hf O O O O O O Hf Hf O O Hf O O O O O O O O Hf O O Hf O O Hf Hf O O Hf O O O O O O Hf O Hf O O O Hf O O O Hf Hf Hf Hf O O O O O Hf Hf Ca Ca Na Na O O Na Na O O O O Ca Ca", "tags": "11101010101011101001100101010110001111101001011000011100110100110100000121111222111222112121221211121112111222122122121122212111121221212121222211111111111111", "positions_angstrom": [[7.569, 3.708, 14.088], [2.224, 0.214, 11.044], [8.29, 8.009, 11.491], [4.388, 4.452, 5.945], [5.417, 7.636, 12.498], [7.135, 4.186, 5.878], [2.945, 2.895, 11.965], [8.097, 5.47, 6.254], [8.15, 4.279, 12.604], [2.338, 1.19, 5.69], [6.473, 1.088, 9.647], [5.652, 2.505, 7.323], [5.072, 8.086, 9.435], [9.886, 6.086, 10.606], [6.844, 8.644, 12.006], [0.326, 8.301, 8.315], [6.173, 8.753, 10.381], [5.387, 7.601, 7.923], [7.51, 8.94, 6.856], [3.85, 9.199, 9.443], [10.23, 8.955, 13.42], [2.685, 3.723, 7.658], [7.8, 0.941, 7.447], [2.727, 4.295, 12.955], [9.202, 10.196, 5.301], [7.912, 3.21, 11.398], [0.176, 9.542, 5.632], [4.08, 7.026, 11.748], [9.549, 5.746, 5.553], [3.218, 1.563, 11.027], [6.473, 2.494, 11.696], [5.148, 8.707, 5.661], [6.307, 1.23, 8.094], [0.181, 9.492, 7.246], [2.573, 9.218, 10.415], [7.741, 3.905, 9.93], [9.39, 8.217, 9.074], [7.377, 6.515, 9.714], [7.352, 5.116, 8.962], [5.132, 10.328, 5.917], [6.922, 10.357, 12.018], [1.743, 5.409, 5.717], [5.978, 4.854, 8.159], [3.684, 5.607, 12.465], [0.517, 6.892, 7.524], [3.472, 1.945, 9.466], [8.893, 8.828, 14.309], [0.481, 6.482, 5.95], [0.49, 7.967, 5.165], [2.345, 2.781, 5.232], [3.814, 0.568, 5.372], [1.364, 8.686, 9.488], [4.419, 6.774, 10.189], [2.86, 8.198, 11.712], [2.765, 4.144, 6.087], [6.256, 7.944, 6.592], [1.186, 4.659, 12.795], [9.008, 7.5, 15.257], [8.501, 5.274, 7.829], [4.569, 0.882, 11.624], [6.557, 0.323, 5.255], [7.849, 10.387, 6.185], [6.129, 0.988, 11.22], [7.406, 8.594, 13.62], [1.267, 0.123, 5.06], [0.967, 2.554, 9.293], [5.297, 0.058, 7.543], [2.272, 2.344, 8.403], [1.971, 1.234, 7.273], [5.749, 4.013, 6.769], [7.004, 6.656, 5.974], [8.807, 7.18, 10.21], [9.855, 2.243, 21.999], [4.575, 0.589, 18.309], [7.027, 4.078, 18.781], [0.615, 5.565, 18.266], [6.85, 9.198, 16.779], [3.457, 3.992, 22.426], [2.014, 7.491, 20.904], [4.605, 5.74, 21.992], [3.266, 3.968, 16.698], [7.054, 0.427, 18.776], [4.177, 9.178, 16.749], [9.853, 5.742, 22.008], [5.855, 5.741, 20.407], [5.897, 0.49, 22.373], [0.799, 2.228, 18.302], [10.02, 3.702, 17.824], [8.705, 7.494, 22.434], [8.702, 4.22, 15.167], [8.708, 0.499, 22.434], [1.649, 9.377, 16.524], [8.706, 3.991, 22.429], [4.603, 9.238, 21.998], [0.6, 9.426, 18.221], [0.604, 9.236, 20.422], [4.572, 2.296, 16.43], [8.222, 4.232, 17.112], [9.277, 6.035, 17.721], [0.648, 3.994, 22.372], [6.924, 7.475, 18.796], [4.355, 7.453, 18.506], [1.683, 5.499, 16.607], [3.132, 9.239, 20.61], [1.478, 7.494, 18.526], [10.014, 0.801, 17.767], [2.985, 7.516, 16.749], [8.384, 2.244, 20.61], [0.648, 0.492, 22.372], [7.27, 7.493, 20.901], [6.86, 5.833, 16.725], [3.456, 7.49, 22.425], [9.855, 9.242, 22.01], [5.526, 5.801, 18.305], [8.383, 9.245, 20.623], [3.129, 5.741, 20.609], [8.221, 0.291, 17.005], [0.611, 2.242, 20.417], [4.539, 3.95, 18.328], [7.434, 2.25, 16.981], [0.603, 5.745, 20.421], [3.135, 2.24, 20.616], [5.897, 3.997, 22.373], [5.764, 2.234, 18.224], [3.457, 0.489, 22.429], [5.511, 9.225, 18.307], [1.869, 0.476, 18.771], [3.354, 0.491, 14.68], [1.908, 3.995, 18.769], [7.271, 0.494, 20.906], [9.242, 8.958, 17.822], [8.382, 5.744, 20.62], [5.896, 7.487, 22.368], [8.084, 7.518, 17.018], [7.268, 3.994, 20.901], [3.245, 0.518, 16.587], [4.603, 2.241, 22.005], [7.422, 2.123, 14.111], [5.857, 2.247, 20.422], [4.247, 5.794, 16.598], [0.647, 7.493, 22.382], [5.858, 9.237, 20.416], [2.019, 3.99, 20.9], [2.02, 0.49, 20.902], [5.184, 6.301, 14.539], [0.219, 4.035, 10.795], [0.478, 4.28, 14.94], [8.903, 0.811, 13.086], [9.183, 2.26, 11.26], [6.101, 4.324, 14.316], [9.68, 1.142, 9.3], [10.019, 6.595, 12.852], [8.812, 10.216, 15.198], [3.205, 3.933, 14.468], [3.103, 7.498, 14.824], [1.946, 2.298, 16.675], [5.07, 2.164, 14.171], [1.971, 9.24, 13.993]]}, "run_times": ["melt and quench of 2 cells with the learned potential PET-MAD, 64 runs (158 atoms): 2,185 to 5,118 s each on 4 vCPUs (AMD EPYC, Intel Xeon).", "r²SCAN relaxation, 128 runs (158 atoms): 114 to 1,376 s each on 16 vCPUs (AMD EPYC, Intel Xeon).", "HSE06 single point, 4 runs (158 atoms): 381 to 628 s each on 16 vCPUs (AMD EPYC)."]}